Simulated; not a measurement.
{"formula": "MgAu2F8", "space_group": "P2_1/c", "property": "Bader charges", "method": {"name": "r²SCAN, with Bader's analysis of the density", "program": "our DFT code", "known_error": "In our tests on over 100 crystals, our DFT code's and VASP's mean charges of an element differed by 0.01 e in the median, and by about 0.3 e at most, in perchlorates, where our DFT code's match a calculation with all the electrons."}, "notes": ["Sites are numbered by element in the order of the structure's list, and are given only where an element's atoms differ by 0.05 e or more.", "A Bader charge is not an oxidation state: in a salt it's usually smaller, and in an alloy it also counts how the atoms share the space.", "Our own script averages the atoms' charges, and gives any maximum of the density on a bond between two like atoms of a non-metal or metalloid to those atoms.", "The values leave out spin–orbit coupling.", "The remaining notes are on the crystal's structure and ground state.", "In our tests on compounds of Rh, Ir, Pd, Pt or Au with oxygen or a halogen, the gap in r²SCAN was typically 30 to 50% narrower than HSE06's, which may itself be too wide.", "With spin–orbit coupling a gap in r²SCAN is usually too narrow, so it needn't be nearer the real one than the gap without."], "caution": "The crystal's structure or ground state is in some doubt; see the notes after the results.", "values": {"mean_charges_e": {"Mg": 1.81, "Au": 1.59, "F": -0.62}, "charges_of_unlike_sites_e": {"F1": -0.64, "F2": -0.66, "F3": -0.64, "F4": -0.56}, "mean_basin_volumes_Å3": {"Mg": 4.6, "Au": 17.4, "F": 14.2}}, "structure": {"cell": {"a": 5.494, "b": 5.545, "c": 10.697, "beta": 109.54}, "sites": [["Mg", "2a", 0, 0, 0], ["Au", "4e", 0.3714, 0.2066, 0.336], ["F", "4e", 0.0737, 0.0994, 0.1898], ["F", "4e", 0.167, 0.2111, 0.4551], ["F", "4e", 0.3251, 0.6865, 0.5213], ["F", "4e", 0.4289, 0.6982, 0.2791]], "relaxed_in": "r²SCAN", "starting_structure": "a measured one from the Crystallography Open Database"}, "ground_state": {"method": "r²SCAN", "program": "our DFT code", "energy_above_hull_meV_per_atom": 0, "magnetic_order": "none"}, "notes_on_the_results": {"notes": ["The remaining notes are on the crystal's structure and ground state.", "Learned potentials relaxed some other structures of this formula and put them higher, and DFT didn't calculate them, so one may still be lower."]}, "run_times": {"this_property": ["Our DFT code, r²SCAN single point with Bader charges (22 atoms, 140 k-points): 21 s on 16 vCPUs (Intel Xeon)."]}}